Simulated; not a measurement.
{"material": "amorphous Si₁O₀.₄₄N₁.₀₄ on InGaAs₂", "family": "amorphous insulators on silicon, germanium and other cubic channels", "design": {"channel": "InGaAs2", "host": "Si", "guest": null, "share": 0.5, "nitrogen": 0.7}, "what": "one periodic stack of amorphous Si₁O₀.₄₄N₁.₀₄ and InGaAs₂(001), with two interfaces", "formula": "Ga24In24As40N82O35Si73", "method": "A stack is periodic, with two abrupt interfaces on InGaAs₂(001), and has no native oxide, interlayer, hydrogen or fixed charge. Both of the channel's faces end in Ga and In. The insulator has just enough extra anions to take the electrons of the faces' cut bonds. The channel is an unstrained, ordered cell of eight atoms, and not a random alloy. The insulator was melted and quenched between the faces by the learned potential PET-MAD, with every mass set to 25 u, under restraints that keep the channel whole, its back bonds free of anions, the anions apart and the film unpolarised. Then r²SCAN relaxed it for up to about eight steps at one k-point, with the channel's inner planes held, and lined up the two sides by the potentials at their atoms. The insulator's edges are medians over 5 cells of the glass alone, which PET-MAD quenched and r²SCAN relaxed. They are from PBE0 with 1/ε∞ of exact exchange, in one snapshot of PET-MAD's zero-point and 300 K vibrations. The channel's edges are HSE06's at r²SCAN's lattice, with the valence edge raised as spin–orbit coupling raises r²SCAN's. The code is our DFT code, but for the channel's lattice and spin–orbit shift and the glass's ε∞, which are VASP's.", "check_against_measurements": {"summary": "This method failed its check, against internal photoemission from one group on 12 channels and photoemission from seven groups on silicon. Between channels, a change in the insulator's conduction edge over the channel's valence edge was 0.68 eV off (root mean square), where 0.5 was allowed and predicting no change gives 0.70. A change of insulator was 0.69 eV off for electrons, against 0.64, and 0.87 for holes, against 0.92. Without silica, both were about twice as far off as predicting no change. Against internal photoemission, the conduction edges of insulators other than silica lay 0.5 eV too low on silicon, on average, and 0.5 eV too high on germanium. Barriers for holes were 0.7 eV too high on average, and Al₂O₃'s and HfO₂'s on silicon 0.9 to 2.3 eV too high. Nine of the alloy channels weren't compared, SiGe among them. The channel's gap, which the barrier for electrons subtracts, is unchecked, as are the density, the permittivity and the bonds.", "properties": {}}, "caveats": ["The potential feels no long-range field, and it sets where the ions near the interface end up, and so the interface's dipole. Melting eight pairs again in r²SCAN moved their mean barriers by up to 0.7 eV, and the standard errors leave that out.", "A stack has a gap if r²SCAN gives it over 0.3 eV at its one k-point. The others are averaged in, and the mean is unsound if they are the majority.", "By our own rule, a cell is partly crystallised if its cations' strongest Bragg peak is over half a perfect crystal's. Glassy ones have 0.15 to 0.4 of it, and some lie between.", "The hybrid's gaps of these glasses can miss those of real films by about 2 eV either way. Silica's is 9.9 eV against a measured 8.9 (Afanas'ev and Stesmans, 2000)."], "this_stack": {"electron_barrier_ev": null, "hole_barrier_ev": null, "r2scan_gap_at_one_k_point_ev": 0.091}, "mean_of_all_stacks": {"electron_barrier_ev": null, "hole_barrier_ev": null, "percent_with_a_gap": 20.0}, "partly_crystallised": false, "strongest_bragg_peak_of_the_cations": 0.184, "mean_atom_of_the_channel_faces": {"bonds_to_insulator_anions": 1.75, "bonds_to_insulator_cations": 0.25, "bonds_along_the_face": 0.0, "share_with_under_four_bonds": 0.375}, "largest_force_left_ev_angstrom": 0.829, "quench_ps": 13.8, "structure_from_learned_potential": {"lattice_angstrom": [[11.782, 0.0, 0.0], [0.0, 11.782, 0.0], [0.0, 0.0, 34.321]], "sites_fractional": [["Ga", 0.0122, 0.0113, 0.4303], ["In", 0.2113, 0.1943, 0.4281], ["Ga", 0.0254, 0.4629, 0.4412], ["In", 0.2957, 0.8031, 0.43], ["Ga", 0.4539, 0.9625, 0.4268], ["In", 0.7493, 0.2497, 0.4184], ["Ga", 0.5276, 0.528, 0.4196], ["In", 0.7762, 0.7811, 0.4274], ["As", 0.1315, 0.3717, 0.3885], ["As", 0.3852, 0.1249, 0.387], ["As", 0.1176, 0.8742, 0.3887], ["As", 0.3944, 0.6478, 0.3835], ["As", 0.6179, 0.3819, 0.3806], ["As", 0.9025, 0.1333, 0.3817], ["As", 0.6173, 0.8813, 0.3863], ["As", 0.9053, 0.6249, 0.3935], ["Ga", 0.0085, 0.2598, 0.3417], ["In", 0.2477, 0.9998, 0.3434], ["Ga", 0.0035, 0.7493, 0.3453], ["In", 0.261, 0.5097, 0.345], ["Ga", 0.4989, 0.2509, 0.3423], ["In", 0.7559, 0.0063, 0.344], ["Ga", 0.5104, 0.7586, 0.3411], ["In", 0.7649, 0.515, 0.3449], ["As", 0.1151, 0.125, 0.3004], ["As", 0.385, 0.375, 0.3004], ["As", 0.1151, 0.625, 0.3004], ["As", 0.385, 0.875, 0.3004], ["As", 0.6151, 0.125, 0.3004], ["As", 0.885, 0.375, 0.3004], ["As", 0.6151, 0.625, 0.3004], ["As", 0.885, 0.875, 0.3004], ["Ga", 0.0, 0.0, 0.2575], ["In", 0.25, 0.25, 0.2575], ["Ga", 0.0, 0.5, 0.2575], ["In", 0.25, 0.75, 0.2575], ["Ga", 0.5, 0.0, 0.2575], ["In", 0.75, 0.25, 0.2575], ["Ga", 0.5, 0.5, 0.2575], ["In", 0.75, 0.75, 0.2575], ["As", 0.1151, 0.375, 0.2145], ["As", 0.385, 0.125, 0.2145], ["As", 0.1151, 0.875, 0.2145], ["As", 0.385, 0.625, 0.2145], ["As", 0.6151, 0.375, 0.2145], ["As", 0.885, 0.125, 0.2145], ["As", 0.6151, 0.875, 0.2145], ["As", 0.885, 0.625, 0.2145], ["Ga", 0.0, 0.25, 0.1716], ["In", 0.25, 0.0, 0.1716], ["Ga", 0.0, 0.75, 0.1716], ["In", 0.25, 0.5, 0.1716], ["Ga", 0.5, 0.25, 0.1716], ["In", 0.75, 0.0, 0.1716], ["Ga", 0.5, 0.75, 0.1716], ["In", 0.75, 0.5, 0.1716], ["As", 0.1151, 0.125, 0.1287], ["As", 0.385, 0.375, 0.1287], ["As", 0.1151, 0.625, 0.1287], ["As", 0.385, 0.875, 0.1287], ["As", 0.6151, 0.125, 0.1287], ["As", 0.885, 0.375, 0.1287], ["As", 0.6151, 0.625, 0.1287], ["As", 0.885, 0.875, 0.1287], ["Ga", 0.0002, 0.003, 0.0847], ["In", 0.2467, 0.2527, 0.0837], ["Ga", 0.0021, 0.4974, 0.0865], ["In", 0.2478, 0.7511, 0.0838], ["Ga", 0.4925, 0.0066, 0.0875], ["In", 0.7433, 0.2594, 0.0855], ["Ga", 0.4972, 0.5002, 0.0863], ["In", 0.7418, 0.7608, 0.0864], ["As", 0.1211, 0.3878, 0.0413], ["As", 0.3782, 0.1184, 0.0409], ["As", 0.1244, 0.8911, 0.038], ["As", 0.3908, 0.6273, 0.0441], ["As", 0.6146, 0.3892, 0.0411], ["As", 0.877, 0.1275, 0.0429], ["As", 0.6093, 0.8932, 0.0452], ["As", 0.875, 0.6246, 0.0479], ["Ga", 0.9677, 0.2818, 0.007], ["In", 0.2933, 0.9762, 0.9855], ["Ga", 0.9932, 0.7534, 0.012], ["In", 0.2689, 0.509, 0.9954], ["Ga", 0.5326, 0.2226, 0.0066], ["In", 0.6924, 0.0623, 0.0049], ["Ga", 0.4968, 0.7733, 0.0011], ["In", 0.7158, 0.559, 0.9985], ["N", 0.441, 0.437, 0.8636], ["O", 0.0528, 0.6745, 0.8991], ["Si", 0.7358, 0.2802, 0.7062], ["Si", 0.1939, 0.9478, 0.7893], ["O", 0.2396, 0.8703, 0.8261], ["N", 0.6754, 0.1123, 0.4476], ["N", 0.5896, 0.5904, 0.8203], ["N", 0.009, 0.1386, 0.6659], ["Si", 0.0938, 0.2883, 0.5578], ["Si", 0.8588, 0.6493, 0.7539], ["Si", 0.733, 0.436, 0.9141], ["N", 0.7101, 0.7636, 0.828], ["N", 0.2729, 0.1109, 0.9429], ["Si", 0.8117, 0.0281, 0.7286], ["Si", 0.8432, 0.1923, 0.9299], ["N", 0.4697, 0.0274, 0.7701], ["Si", 0.0994, 0.6717, 0.4948], ["Si", 0.3741, 0.9032, 0.5742], ["Si", 0.2764, 0.0988, 0.5776], ["Si", 0.7122, 0.6414, 0.7996], ["Si", 0.7008, 0.8988, 0.5448], ["Si", 0.8453, 0.7231, 0.5183], ["N", 0.5772, 0.4284, 0.6415], ["N", 0.2965, 0.1036, 0.7102], ["N", 0.7343, 0.2946, 0.9267], ["O", 0.8083, 0.0272, 0.6385], ["O", 0.6042, 0.6907, 0.8934], ["Si", 0.0962, 0.7032, 0.5824], ["Si", 0.1136, 0.2053, 0.6383], ["Si", 0.563, 0.2871, 0.7708], ["N", 0.7188, 0.093, 0.9428], ["N", 0.1745, 0.5187, 0.7], ["Si", 0.3749, 0.9899, 0.7324], ["Si", 0.308, 0.1947, 0.6699], ["Si", 0.3638, 0.3088, 0.853], ["Si", 0.5526, 0.1753, 0.6495], ["N", 0.9088, 0.7844, 0.762], ["N", 0.5434, 0.6099, 0.5162], ["N", 0.7677, 0.3415, 0.5074], ["Si", 0.6239, 0.0323, 0.7686], ["N", 0.163, 0.651, 0.5421], ["N", 0.0969, 0.762, 0.7133], ["Si", 0.7864, 0.4503, 0.5434], ["N", 0.9011, 0.4195, 0.5702], ["O", 0.8701, 0.4631, 0.9143], ["Si", 0.3531, 0.2374, 0.9422], ["Si", 0.978, 0.2036, 0.7107], ["N", 0.2379, 0.9577, 0.5748], ["O", 0.6846, 0.4506, 0.8709], ["Si", 0.5191, 0.3695, 0.6861], ["Si", 0.8929, 0.2804, 0.4917], ["Si", 0.3258, 0.5599, 0.7059], ["O", 0.7986, 0.3982, 0.6945], ["N", 0.0073, 0.3463, 0.7109], ["Si", 0.0024, 0.8577, 0.7332], ["Si", 0.5571, 0.1085, 0.5696], ["Si", 0.2733, 0.6125, 0.7751], ["N", 0.596, 0.3437, 0.8155], ["Si", 0.9053, 0.3319, 0.6109], ["O", 0.6542, 0.5702, 0.4488], ["N", 0.1856, 0.7675, 0.6141], ["O", 0.6631, 0.8647, 0.6575], ["O", 0.9077, 0.4282, 0.99], ["O", 0.4722, 0.0283, 0.475], ["N", 0.2494, 0.0938, 0.7887], ["N", 0.6576, 0.9969, 0.5793], ["Si", 0.7863, 0.0394, 0.4706], ["Si", 0.3145, 0.3668, 0.7732], ["N", 0.2658, 0.9061, 0.7483], ["Si", 0.9538, 0.9265, 0.5623], ["Si", 0.9106, 0.9076, 0.7943], ["Si", 0.5784, 0.6361, 0.936], ["O", 0.4071, 0.8439, 0.6158], ["N", 0.7996, 0.9926, 0.7768], ["Si", 0.086, 0.6153, 0.7252], ["O", 0.7774, 0.2929, 0.6175], ["Si", 0.6465, 0.3433, 0.6075], ["Si", 0.1401, 0.5858, 0.9185], ["O", 0.7087, 0.9196, 0.882], ["O", 0.8423, 0.5862, 0.7974], ["O", 0.8685, 0.1494, 0.4781], ["N", 0.9197, 0.9518, 0.7022], ["O", 0.9463, 0.7347, 0.9633], ["N", 0.0268, 0.2503, 0.6008], ["Si", 0.2023, 0.161, 0.746], ["Si", 0.3139, 0.7628, 0.6388], ["Si", 0.3302, 0.7749, 0.8459], ["Si", 0.0006, 0.4992, 0.5951], ["N", 0.0876, 0.452, 0.9348], ["Si", 0.1332, 0.8973, 0.6001], ["O", 0.0663, 0.1411, 0.7402], ["O", 0.8693, 0.9487, 0.4475], ["Si", 0.7324, 0.0472, 0.8938], ["N", 0.6645, 0.008, 0.7215], ["Si", 0.5754, 0.7224, 0.8479], ["O", 0.0004, 0.8982, 0.9141], ["Si", 0.6279, 0.3166, 0.5242], ["O", 0.516, 0.6155, 0.5981], ["Si", 0.7951, 0.8277, 0.861], ["N", 0.4217, 0.0463, 0.569], ["Si", 0.4744, 0.5483, 0.641], ["O", 0.9155, 0.3527, 0.451], ["N", 0.1289, 0.4295, 0.5663], ["O", 0.5182, 0.3794, 0.5042], ["Si", 0.5854, 0.2058, 0.8356], ["N", 0.7855, 0.5848, 0.5243], ["N", 0.3576, 0.6328, 0.652], ["O", 0.2782, 0.843, 0.6751], ["N", 0.4378, 0.4853, 0.6874], ["N", 0.1138, 0.0916, 0.4643], ["O", 0.2952, 0.7634, 0.8931], ["Si", 0.926, 0.4508, 0.6903], ["N", 0.1018, 0.0729, 0.8763], ["N", 0.005, 0.9532, 0.614], ["Si", 0.9803, 0.997, 0.8804], ["N", 0.2322, 0.5091, 0.8888], ["N", 0.5671, 0.2185, 0.6023], ["Si", 0.1502, 0.3747, 0.7073], ["O", 0.4371, 0.6292, 0.9358], ["N", 0.5871, 0.1758, 0.5257], ["N", 0.8715, 0.0936, 0.8921], ["Si", 0.6224, 0.2016, 0.9255], ["N", 0.2967, 0.3616, 0.9584], ["Si", 0.1831, 0.5065, 0.5292], ["O", 0.8457, 0.746, 0.8948], ["N", 0.4186, 0.262, 0.7684], ["Si", 0.2387, 0.799, 0.7174], ["N", 0.0503, 0.9343, 0.7757], ["O", 0.6162, 0.7905, 0.5556], ["O", 0.4178, 0.5014, 0.4551], ["Si", 0.2149, 0.3928, 0.9187], ["N", 0.3395, 0.4963, 0.7561], ["Si", 0.6726, 0.6248, 0.4921], ["N", 0.4654, 0.8024, 0.8392], ["N", 0.7397, 0.7518, 0.4852], ["N", 0.2109, 0.3064, 0.7462], ["N", 0.6936, 0.979, 0.5031], ["N", 0.9114, 0.9081, 0.8441], ["Si", 0.5929, 0.08, 0.4873], ["N", 0.6574, 0.4046, 0.5635], ["N", 0.2235, 0.7396, 0.4814], ["N", 0.2724, 0.2662, 0.8931], ["N", 0.2469, 0.1422, 0.6248], ["N", 0.6331, 0.1464, 0.8776], ["Si", 0.2969, 0.691, 0.5221], ["N", 0.9429, 0.5768, 0.7187], ["N", 0.0988, 0.5268, 0.4856], ["N", 0.8351, 0.177, 0.7201], ["N", 0.6512, 0.5117, 0.9435], ["N", 0.9591, 0.4409, 0.6404], ["N", 0.3929, 0.774, 0.5461], ["N", 0.3014, 0.6372, 0.8238], ["Si", 0.9551, 0.4046, 0.9457], ["N", 0.1903, 0.1771, 0.5456], ["N", 0.6299, 0.1609, 0.7902], ["Si", 0.3922, 0.1345, 0.7943], ["Si", 0.5826, 0.945, 0.6867], ["N", 0.837, 0.8418, 0.5508], ["N", 0.0159, 0.2611, 0.5166], ["N", 0.3136, 0.6861, 0.7327], ["N", 0.4963, 0.2235, 0.9479], ["N", 0.6198, 0.7055, 0.9774], ["N", 0.4339, 0.1847, 0.8403], ["Si", 0.9397, 0.0129, 0.6548], ["N", 0.3771, 0.8289, 0.9686], ["O", 0.667, 0.2221, 0.6705], ["O", 0.0609, 0.8295, 0.5618], ["Si", 0.0765, 0.1212, 0.513], ["N", 0.5627, 0.0364, 0.6489], ["Si", 0.5186, 0.6928, 0.5577], ["O", 0.4618, 0.9145, 0.7051], ["Si", 0.4525, 0.5019, 0.5005], ["Si", 0.6827, 0.9772, 0.6278], ["Si", 0.5746, 0.4621, 0.8427], ["O", 0.9731, 0.7253, 0.4974], ["Si", 0.3143, 0.5102, 0.8482], ["N", 0.278, 0.3836, 0.8217], ["Si", 0.9635, 0.7647, 0.9182], ["N", 0.2169, 0.644, 0.9555], ["N", 0.6105, 0.3339, 0.7272], ["Si", 0.2005, 0.1306, 0.901], ["N", 0.9908, 0.0243, 0.5317], ["N", 0.96, 0.2545, 0.9493], ["Si", 0.3319, 0.7222, 0.9376], ["N", 0.9831, 0.6352, 0.5936], ["N", 0.1945, 0.2897, 0.6696], ["N", 0.3276, 0.5401, 0.5236], ["O", 0.7172, 0.6603, 0.7511], ["O", 0.1317, 0.6082, 0.7707], ["N", 0.4449, 0.2459, 0.6714]]}, "structure_after_r2scan": {"lattice_angstrom": [[11.782, 0.0, 0.0], [0.0, 11.782, 0.0], [0.0, 0.0, 34.321]], "sites_fractional": [["Ga", 0.9896, 0.0036, 0.431], ["In", 0.1998, 0.1767, 0.4327], ["Ga", 0.0091, 0.44, 0.4429], ["In", 0.2611, 0.7677, 0.4287], ["Ga", 0.5036, 0.9935, 0.4217], ["In", 0.7312, 0.2315, 0.4228], ["Ga", 0.5139, 0.509, 0.4209], ["In", 0.7695, 0.7577, 0.4302], ["As", 0.1233, 0.3555, 0.3906], ["As", 0.3777, 0.125, 0.3878], ["As", 0.105, 0.8727, 0.3881], ["As", 0.3905, 0.6392, 0.3843], ["As", 0.6115, 0.3693, 0.3819], ["As", 0.8878, 0.1275, 0.3827], ["As", 0.6184, 0.8594, 0.3845], ["As", 0.9019, 0.6145, 0.3932], ["Ga", 0.0014, 0.2522, 0.3426], ["In", 0.2444, 0.9949, 0.3438], ["Ga", 0.9965, 0.7423, 0.3445], ["In", 0.2502, 0.4988, 0.3465], ["Ga", 0.4946, 0.2467, 0.3415], ["In", 0.7494, 0.998, 0.3435], ["Ga", 0.5008, 0.751, 0.3399], ["In", 0.7579, 0.5062, 0.346], ["As", 0.1151, 0.125, 0.3004], ["As", 0.385, 0.375, 0.3004], ["As", 0.1151, 0.625, 0.3004], ["As", 0.385, 0.875, 0.3004], ["As", 0.6151, 0.125, 0.3004], ["As", 0.885, 0.375, 0.3004], ["As", 0.6151, 0.625, 0.3004], ["As", 0.885, 0.875, 0.3004], ["Ga", 0.0, 0.0, 0.2575], ["In", 0.25, 0.25, 0.2575], ["Ga", 0.0, 0.5, 0.2575], ["In", 0.25, 0.75, 0.2575], ["Ga", 0.5, 0.0, 0.2575], ["In", 0.75, 0.25, 0.2575], ["Ga", 0.5, 0.5, 0.2575], ["In", 0.75, 0.75, 0.2575], ["As", 0.1151, 0.375, 0.2145], ["As", 0.385, 0.125, 0.2145], ["As", 0.1151, 0.875, 0.2145], ["As", 0.385, 0.625, 0.2145], ["As", 0.6151, 0.375, 0.2145], ["As", 0.885, 0.125, 0.2145], ["As", 0.6151, 0.875, 0.2145], ["As", 0.885, 0.625, 0.2145], ["Ga", 0.0, 0.25, 0.1716], ["In", 0.25, 0.0, 0.1716], ["Ga", 0.0, 0.75, 0.1716], ["In", 0.25, 0.5, 0.1716], ["Ga", 0.5, 0.25, 0.1716], ["In", 0.75, 0.0, 0.1716], ["Ga", 0.5, 0.75, 0.1716], ["In", 0.75, 0.5, 0.1716], ["As", 0.1151, 0.125, 0.1287], ["As", 0.385, 0.375, 0.1287], ["As", 0.1151, 0.625, 0.1287], ["As", 0.385, 0.875, 0.1287], ["As", 0.6151, 0.125, 0.1287], ["As", 0.885, 0.375, 0.1287], ["As", 0.6151, 0.625, 0.1287], ["As", 0.885, 0.875, 0.1287], ["Ga", 0.0015, 0.9983, 0.085], ["In", 0.2465, 0.2523, 0.084], ["Ga", 0.0028, 0.4948, 0.0868], ["In", 0.2491, 0.749, 0.0839], ["Ga", 0.4943, 0.0094, 0.0876], ["In", 0.7431, 0.2543, 0.085], ["Ga", 0.4989, 0.4971, 0.0864], ["In", 0.7465, 0.7555, 0.0865], ["As", 0.114, 0.3793, 0.041], ["As", 0.3764, 0.1155, 0.0398], ["As", 0.1238, 0.8854, 0.0377], ["As", 0.3862, 0.6181, 0.0444], ["As", 0.6189, 0.3887, 0.0396], ["As", 0.8731, 0.116, 0.0422], ["As", 0.5987, 0.8792, 0.0461], ["As", 0.8783, 0.6187, 0.0476], ["Ga", 0.96, 0.2727, 0.0064], ["In", 0.2843, 0.9654, 0.9856], ["Ga", 0.0053, 0.7373, 0.0099], ["In", 0.2596, 0.501, 0.9957], ["Ga", 0.4947, 0.2561, 0.0055], ["In", 0.7216, 0.9991, 0.0003], ["Ga", 0.4865, 0.7594, 0.0003], ["In", 0.7236, 0.5612, 0.9959], ["N", 0.4213, 0.4175, 0.8645], ["O", 0.0357, 0.6628, 0.9016], ["Si", 0.7118, 0.2576, 0.7075], ["Si", 0.177, 0.9253, 0.7899], ["O", 0.2244, 0.8517, 0.8274], ["N", 0.6406, 0.0802, 0.4464], ["N", 0.5718, 0.5691, 0.8217], ["N", 0.9839, 0.1157, 0.6667], ["Si", 0.0684, 0.264, 0.5589], ["Si", 0.8394, 0.6268, 0.7552], ["Si", 0.7163, 0.4194, 0.9155], ["N", 0.6933, 0.7415, 0.8301], ["N", 0.2606, 0.0963, 0.9435], ["Si", 0.7945, 0.0049, 0.7325], ["Si", 0.8304, 0.1791, 0.9301], ["N", 0.4345, 0.0111, 0.7694], ["Si", 0.0768, 0.6485, 0.4964], ["Si", 0.3506, 0.8783, 0.5751], ["Si", 0.2523, 0.0738, 0.5788], ["Si", 0.6943, 0.6202, 0.801], ["Si", 0.679, 0.8729, 0.5467], ["Si", 0.8244, 0.6981, 0.5211], ["N", 0.5534, 0.4037, 0.6422], ["N", 0.268, 0.082, 0.7106], ["N", 0.7192, 0.2788, 0.9299], ["O", 0.786, 0.0009, 0.6388], ["O", 0.58, 0.671, 0.8942], ["Si", 0.0725, 0.6794, 0.583], ["Si", 0.0886, 0.1819, 0.6393], ["Si", 0.5388, 0.2672, 0.7724], ["N", 0.7021, 0.0765, 0.9451], ["N", 0.1515, 0.4954, 0.7009], ["Si", 0.3464, 0.9688, 0.7307], ["Si", 0.2825, 0.1724, 0.6703], ["Si", 0.344, 0.2917, 0.8533], ["Si", 0.5292, 0.1509, 0.6511], ["N", 0.8918, 0.7606, 0.7643], ["N", 0.5215, 0.5869, 0.5161], ["N", 0.7412, 0.319, 0.5065], ["Si", 0.5771, 0.0168, 0.767], ["N", 0.1432, 0.6277, 0.543], ["N", 0.0751, 0.7385, 0.7136], ["Si", 0.761, 0.4259, 0.5441], ["N", 0.8757, 0.3938, 0.5705], ["O", 0.8533, 0.4471, 0.9144], ["Si", 0.3359, 0.2243, 0.9418], ["Si", 0.9525, 0.1811, 0.7114], ["N", 0.2148, 0.9331, 0.5765], ["O", 0.6609, 0.426, 0.8735], ["Si", 0.4949, 0.3449, 0.687], ["Si", 0.869, 0.2594, 0.4926], ["Si", 0.3028, 0.5369, 0.7066], ["O", 0.7743, 0.3752, 0.6953], ["N", 0.9826, 0.3237, 0.7112], ["Si", 0.9817, 0.8345, 0.7336], ["Si", 0.5331, 0.0832, 0.5716], ["Si", 0.2519, 0.5927, 0.7756], ["N", 0.5766, 0.3203, 0.8173], ["Si", 0.881, 0.3077, 0.6116], ["O", 0.6396, 0.5478, 0.45], ["N", 0.1611, 0.7415, 0.6154], ["O", 0.6417, 0.8389, 0.6592], ["O", 0.8936, 0.4159, 0.99], ["O", 0.4511, 0.9938, 0.4735], ["N", 0.2223, 0.0737, 0.79], ["N", 0.6331, 0.9711, 0.5807], ["Si", 0.7605, 0.0131, 0.4706], ["Si", 0.2883, 0.3477, 0.7743], ["N", 0.2451, 0.8825, 0.7486], ["Si", 0.9317, 0.9037, 0.5632], ["Si", 0.9025, 0.8859, 0.7963], ["Si", 0.5644, 0.6218, 0.9375], ["O", 0.384, 0.8192, 0.6164], ["N", 0.8036, 0.9756, 0.7796], ["Si", 0.064, 0.5926, 0.7258], ["O", 0.7535, 0.2684, 0.6185], ["Si", 0.6226, 0.3182, 0.6087], ["Si", 0.1256, 0.5746, 0.9198], ["O", 0.693, 0.9033, 0.8831], ["O", 0.8227, 0.5625, 0.7987], ["O", 0.8335, 0.1321, 0.4754], ["N", 0.8986, 0.9278, 0.7031], ["O", 0.9265, 0.7244, 0.9658], ["N", 0.0018, 0.2259, 0.6017], ["Si", 0.1751, 0.1395, 0.7469], ["Si", 0.2907, 0.739, 0.6399], ["Si", 0.3152, 0.7559, 0.846], ["Si", 0.9738, 0.4763, 0.5948], ["N", 0.0736, 0.4397, 0.9362], ["Si", 0.1102, 0.872, 0.6015], ["O", 0.0398, 0.1189, 0.7414], ["O", 0.848, 0.9302, 0.4466], ["Si", 0.7152, 0.0309, 0.8946], ["N", 0.6442, 0.975, 0.7261], ["Si", 0.5567, 0.7024, 0.8482], ["O", 0.978, 0.8857, 0.9176], ["Si", 0.6028, 0.2919, 0.5247], ["O", 0.4908, 0.5898, 0.5981], ["Si", 0.7785, 0.8089, 0.8621], ["N", 0.3981, 0.0216, 0.5698], ["Si", 0.4507, 0.5231, 0.6419], ["O", 0.8971, 0.3329, 0.4524], ["N", 0.1044, 0.4054, 0.5667], ["O", 0.4937, 0.3542, 0.5041], ["Si", 0.5612, 0.1831, 0.8371], ["N", 0.762, 0.5614, 0.526], ["N", 0.3371, 0.611, 0.6536], ["O", 0.2553, 0.8226, 0.6755], ["N", 0.412, 0.459, 0.6879], ["N", 0.0952, 0.0711, 0.4659], ["O", 0.284, 0.7426, 0.8941], ["Si", 0.9016, 0.4282, 0.6907], ["N", 0.0857, 0.0533, 0.8782], ["N", 0.983, 0.9311, 0.6145], ["Si", 0.9629, 0.9792, 0.8815], ["N", 0.2194, 0.4981, 0.8911], ["N", 0.544, 0.1928, 0.6038], ["Si", 0.1256, 0.352, 0.7079], ["O", 0.4225, 0.6141, 0.9422], ["N", 0.5623, 0.1502, 0.527], ["N", 0.8541, 0.0778, 0.8936], ["Si", 0.6071, 0.1866, 0.9275], ["N", 0.2854, 0.3491, 0.9599], ["Si", 0.1619, 0.4825, 0.5303], ["O", 0.8247, 0.7298, 0.8978], ["N", 0.3939, 0.2438, 0.7705], ["Si", 0.216, 0.7763, 0.7177], ["N", 0.0377, 0.9051, 0.7767], ["O", 0.595, 0.7643, 0.5566], ["O", 0.3993, 0.4809, 0.4545], ["Si", 0.201, 0.3812, 0.9203], ["N", 0.3171, 0.4758, 0.7571], ["Si", 0.6527, 0.603, 0.4933], ["N", 0.4496, 0.786, 0.8393], ["N", 0.7211, 0.7298, 0.4868], ["N", 0.1858, 0.285, 0.7474], ["N", 0.6723, 0.9548, 0.5044], ["N", 0.8987, 0.8855, 0.8466], ["Si", 0.5664, 0.0508, 0.4908], ["N", 0.6337, 0.3772, 0.5641], ["N", 0.2004, 0.7179, 0.4823], ["N", 0.2538, 0.2524, 0.895], ["N", 0.2227, 0.1201, 0.6254], ["N", 0.6128, 0.1295, 0.8803], ["Si", 0.2763, 0.6669, 0.5225], ["N", 0.9204, 0.5533, 0.7198], ["N", 0.0779, 0.5045, 0.4871], ["N", 0.81, 0.1538, 0.7213], ["N", 0.6404, 0.4996, 0.9458], ["N", 0.9324, 0.4197, 0.6405], ["N", 0.3714, 0.7499, 0.5465], ["N", 0.2832, 0.619, 0.8243], ["Si", 0.9408, 0.3915, 0.9454], ["N", 0.1647, 0.1518, 0.5468], ["N", 0.6035, 0.1353, 0.7919], ["Si", 0.3625, 0.1175, 0.7953], ["Si", 0.5629, 0.9188, 0.6887], ["N", 0.8149, 0.8175, 0.5531], ["N", 0.9894, 0.2344, 0.5179], ["N", 0.2915, 0.664, 0.733], ["N", 0.4815, 0.2151, 0.9502], ["N", 0.6141, 0.7005, 0.9764], ["N", 0.4096, 0.1636, 0.8421], ["Si", 0.9165, 0.9889, 0.656], ["N", 0.3662, 0.8179, 0.969], ["O", 0.6421, 0.2009, 0.6718], ["O", 0.0389, 0.8066, 0.5627], ["Si", 0.0535, 0.0968, 0.5146], ["N", 0.5443, 0.0125, 0.6517], ["Si", 0.4962, 0.6674, 0.5584], ["O", 0.4399, 0.8932, 0.7063], ["Si", 0.4313, 0.4789, 0.5003], ["Si", 0.6604, 0.9515, 0.6293], ["Si", 0.5548, 0.4407, 0.8436], ["O", 0.9507, 0.7018, 0.4985], ["Si", 0.295, 0.4929, 0.8488], ["N", 0.2547, 0.3659, 0.8233], ["Si", 0.9437, 0.7515, 0.9199], ["N", 0.1993, 0.6357, 0.9579], ["N", 0.5862, 0.3103, 0.7286], ["Si", 0.1826, 0.1153, 0.9023], ["N", 0.9631, 0.9991, 0.5305], ["N", 0.9474, 0.241, 0.9496], ["Si", 0.3181, 0.7095, 0.9391], ["N", 0.9565, 0.6118, 0.5905], ["N", 0.1696, 0.2671, 0.6702], ["N", 0.3066, 0.516, 0.5235], ["O", 0.698, 0.6406, 0.7527], ["O", 0.1102, 0.5876, 0.7716], ["N", 0.4207, 0.2201, 0.6728]]}, "definitions": "The barrier for holes is the channel's valence edge less the insulator's, and that for electrons is the insulator's conduction edge less the channel's. By our own rule, the glass's valence edge passes over one filled level for every 20 anions, which in oxides usually puts it 0.2 to 0.7 eV under the highest, and with nitrogen can put it further. Its conduction edge passes over up to as many empty levels that are spread over fewer than ten atoms.", "notes_on_the_results": {"why_null": "Most of this design's stacks have no gap, so charge can cross their interfaces and pin the line-up. The mean barriers are left null, as are those of each stack with no gap."}, "run_times": ["r²SCAN and HSE06 on the channel's crystal in our DFT code (8 atoms): 279 s on 16 vCPUs (AMD EPYC).", "melt, quench and vibrations of the glass with PET-MAD, 6 runs (129 atoms): 2,822 to 3,154 s each on 4 vCPUs (AMD EPYC).", "r²SCAN relaxation of the glass in our DFT code, 5 runs (129 atoms): 83 to 142 s each on 16 vCPUs (AMD EPYC, Intel Xeon).", "levels of the glass in our DFT code, once with HSE06 and twice with dielectric-dependent PBE0, 5 runs (129 atoms): 141 to 441 s each on 16 vCPUs (AMD EPYC, Intel Xeon).", "r²SCAN relaxation of the glass in our DFT code, with no result: 363 s on 16 vCPUs (Intel Xeon).", "melt and quench of the insulator on the channel with PET-MAD, 10 runs (278 atoms): 580 to 1,343 s each on 16 vCPUs (AMD EPYC, Intel Xeon).", "r²SCAN relaxation of the stack in our DFT code, 10 runs (278 atoms): 230 to 910 s each on 16 vCPUs (AMD EPYC, Intel Xeon)."]}